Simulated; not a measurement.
{"formula": "MgZn5Al", "space_group": "Pnma", "property": "orbital make-up of the electronic states", "method": {"name": "r²SCAN, with Löwdin's projections of the states", "program": "our DFT code", "known_error": "In our tests on 61 crystals, our DFT code and VASP agreed within 0.05 eV on a centre and 1 point on a share nine times in ten, but another choice of orbitals often changes a share by 10 to 60% of itself, and typically moves a centre by 0.1 eV, or by 0.3 for an early metal's d and 0.7 for a metal's p."}, "notes": ["Our DFT code projects the states on free atoms' orbitals, made orthogonal by Löwdin's method, and our own script averages over energy, so counts and shares are approximate.", "A shell's centre is the mean energy of the middle 80% of its filled states, over all its element's atoms, and its marks are the means around their 10% and 90% points. Its count includes its share of the bonds, so a formally empty shell has one too.", "In our tests against measurement (in arXiv:1505.05245 and arXiv:2007.11150), r²SCAN put the d states of Zn and Cd 1.6 to 3.2 eV too high.", "Energies are from the Fermi level, and states are counted down to −17 eV. A shell may have gaps between its marks, so its centre is a mean and needn't be a level. Weight in a distant band can pull a mark far out, and the centre too.", "Densities of states are of both spins, and are converged to about 5%, except beside narrow peaks and in dips. Those at the Fermi level are averaged over about 0.1 eV, so beside a steep edge they take in its tail."], "caution": "Some of these results are doubtful; see the notes after them.", "structure": {"cell": {"a": 8.198, "b": 5.123, "c": 10.467}, "sites": [["Mg", "4c", 0.2419, 0.25, 0.0632], ["Zn", "4c", 0.0981, 0.25, 0.5189], ["Zn", "4c", 0.1889, 0.25, 0.7553], ["Zn", "4c", 0.4412, 0.25, 0.5901], ["Zn", "8d", 0.0637, 0.0085, 0.309], ["Al", "4c", 0.3627, 0.25, 0.3581]], "relaxed_in": "r²SCAN", "starting_structure": "a calculated one from the Alexandria database"}, "values": {"filled_shells": {"Zn 3d": {"electrons_per_atom": 10.0, "centre_eV": -8.13, "lower_mark_eV": -8.8, "upper_mark_eV": -7.6}, "Al 3p": {"electrons_per_atom": 3.5, "centre_eV": -3.94, "lower_mark_eV": -8.2, "upper_mark_eV": -1.2}}, "states_at_the_fermi_level_per_eV_per_atom": 0.26, "mean_states_per_eV_per_atom_in_ranges_from_the_fermi_level": {"−1.5 to 0 eV": 0.25, "−0.3 to 0 eV": 0.24, "0 to 0.3 eV": 0.23, "0 to 1.5 eV": 0.3}, "shares_at_the_fermi_level_percent": {"Al 3p": 13, "Zn 3d": 2, "the rest": 85}, "states_at_the_fermi_level_per_eV_per_atom_of_its_element": {"Zn 3d": 0.008, "Al 3p": 0.24}}, "ground_state": {"method": "r²SCAN", "program": "our DFT code", "energy_above_hull_meV_per_atom": 46, "magnetic_order": "none"}, "notes_on_the_results": {"notes": ["Within 1.5 eV of the Fermi level the density of states, per eV and atom and averaged over about 0.1 eV, is highest (0.36) at +1.45 eV. Within 1.5 eV of the Fermi level it is lowest (0.20) at −0.65 eV.", "The rest of the states lies in shells that aren't named, such as most elements' outer s, or in no orbital, as between the atoms. At the Fermi level it is so large that the named shells are a poor description. Most metals' empty p shells aren't projected on, so their neighbours' counts and shares take in part of that weight."]}, "run_times": {"this_property": ["Our DFT code, r²SCAN single point with density of states (28 atoms, 140 k-points, 728-point k-mesh for the density of states): 1.9 min on 16 vCPUs (Intel Xeon)."]}}